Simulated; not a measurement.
{"material": "amorphous SiO₂/largely crystalline HfO₂ with an oxide layer of 50% Eu and 50% La", "family": "dipole layers between amorphous silica and largely crystalline hafnia", "design": {"dopant": "La", "codopant": "Eu", "share": 50}, "added_cations_1e14_per_cm2": {"Eu": 3.63, "La": 3.63}, "method": "Learned potentials made this structure. NEP89 quenched the two films, and PET-MAD relaxed them, and then, with every mass set to 25 u, melted the middle of the stack at 5000 K, held it at 3200 K for 4.5 ps, cooled it to 1400 K in 9 ps and then to 100 K, and relaxed it. r²SCAN in VASP at 420 eV (PAW, Γ point, dipole correction) then relaxed it for up to 12 steps, towards 0.12 eV/Å. Atoms tagged 0 stayed where the potentials put them, and those tagged 2 moved as one body. A threshold shift is the vacuum step of a blank, which is the same stack with a layer of HfO₂, less this stack's. The learned potential is poor for open 4f shells, so it melted Y in place of Eu, and only the DFT relaxation tells the two apart. There Eu is trivalent, with its 4f electrons held in the core, so their levels are left out of the gap. Our DFT code has no PAW file of Eu, Gd or Yb with 4f in the core, so VASP calculated these cells. The undoped ones are our DFT code's.", "check_against_measurements": "This method missed its check: for six elements, differences between mean shifts were 0.32 V off, where 0.25 was allowed and predicting no change gives 0.44. That supports a large change's direction, and not its size. The other quantities are unchecked. No measured shift was compared for Eu.", "limits": "There is no silicon channel, gate metal or fixed charge, and the layer was put at the interface by hand. The potentials have no explicit long-range electrostatics. PET-MAD's energies favour large dipoles more than r²SCAN's do, so it probably exaggerates differences between layers. The slab's free faces can set its gap. The melt's height is fixed by an assumed volume for each oxide, which the added thickness mostly repeats.", "note": "This is one small glass. Its step scatters from glass to glass by 0.6 to 1.2 V, depending on the layer, so only the mean of many is a prediction. A state's shares are of its weight inside VASP's PAW spheres, and another division would give other shares.", "zero_of_the_shifts": "The blank only adds HfO₂ to HfO₂, which should shift nothing, yet its vacuum step lies 0.26 ± 0.05 V from that of the stack with no layer, for an unknown cause. So the zero of these shifts is unsure by about that much, and those from the blank were mostly more negative than the measured ones.", "threshold_shift_of_all_cells_V": {"mean": -0.536, "standard_error": 0.068, "cells": 127, "mean_from_the_stack_with_no_layer": -0.275}, "r2SCAN": {"vacuum_step_hafnia_less_silica_eV": -0.948, "slab_gap_eV": 4.378, "highest_filled_state_shares": {"Si": 0.01, "O": 0.88, "Hf": 0.02, "Eu": 0.07, "La": 0.02}, "lowest_empty_state_shares": {"Si": 0.0, "O": 0.13, "Hf": 0.86, "Eu": 0.0, "La": 0.01}, "threshold_shift_V": -0.448, "largest_force_left_eV_per_angstrom": 0.077, "dopants": {"Eu": {"effective_coordination_number": 5.37, "oxygen_bond_angstrom": 2.331, "share_of_its_oxygens_on_Si": 0.28, "share_of_its_oxygens_on_Hf": 0.67}, "La": {"effective_coordination_number": 5.38, "oxygen_bond_angstrom": 2.44, "share_of_its_oxygens_on_Si": 0.33, "share_of_its_oxygens_on_Hf": 0.71}}, "Si_O_Si_bridges": 42, "oxygens_on_one_Si": 12, "O_O_bonds": 0}, "structure_from_the_learned_potentials": {"cell_angstrom": [10.5, 10.5, 29.0], "elements": "Si O O Si O O O O O O O O O O Si O O O O Si O Si O Si O O O Si O O Si O Si Si O O O O O Si O O Si Si Si Si Si O O O O O O Si Si O O O Si Si Si Si O O O O O O Si Si O O O O Hf O O Hf Hf O O Hf O O O O O Hf Hf O O Hf Hf O O Hf O O O O O Hf O O O Hf Hf Hf O O Hf O O O Hf O O O O O O O O Hf O Hf Hf Hf Hf O O O O O O O O Hf Hf Hf Hf O O O O Eu O O La Eu La Eu O La O O La O O Eu O O O O", "tags": "10011111001101001000000010101101100110010001010000011001001111001111100122122122222111111222112121112121222112121222112211221121211122121222111111111111111111111111", "positions_angstrom": [[5.572, 5.517, 9.799], [6.033, 1.217, 6.197], [3.886, 8.082, 8.512], [6.219, 2.756, 11.269], [1.496, 10.276, 11.541], [9.853, 6.86, 11.298], [0.123, 0.437, 9.193], [6.727, 6.516, 10.317], [4.447, 2.524, 7.923], [1.002, 2.716, 5.16], [5.408, 1.531, 10.519], [7.819, 2.384, 11.191], [8.086, 0.843, 7.882], [1.342, 7.774, 9.576], [3.244, 1.565, 8.453], [6.092, 9.52, 7.729], [5.573, 3.29, 15.434], [9.304, 9.105, 7.931], [6.905, 5.936, 5.925], [1.547, 9.244, 5.764], [5.449, 5.414, 8.176], [9.769, 4.477, 8.392], [0.288, 3.91, 7.292], [2.596, 6.413, 5.886], [6.575, 0.009, 12.299], [10.462, 9.365, 5.484], [8.468, 10.281, 10.4], [6.982, 0.121, 6.899], [1.661, 6.018, 11.512], [5.937, 4.057, 10.38], [2.14, 1.703, 5.774], [9.616, 4.079, 12.1], [3.264, 6.488, 11.698], [4.805, 9.402, 8.7], [7.857, 9.764, 5.83], [9.199, 3.36, 9.376], [3.196, 8.116, 11.607], [8.753, 5.523, 7.702], [1.642, 5.239, 5.288], [5.299, 0.128, 11.314], [5.622, 3.816, 6.024], [9.032, 7.354, 5.868], [8.516, 5.862, 6.138], [1.891, 1.157, 16.554], [4.952, 2.414, 6.372], [1.06, 0.924, 10.432], [9.152, 8.893, 6.296], [4.192, 6.049, 5.867], [2.104, 0.169, 5.222], [2.278, 7.878, 5.182], [9.487, 4.816, 5.277], [2.436, 1.645, 9.889], [2.574, 9.092, 13.89], [5.515, 5.344, 6.54], [2.284, 7.912, 8.264], [5.328, 9.444, 10.22], [2.138, 6.531, 7.442], [2.01, 1.713, 7.411], [9.094, 10.435, 8.883], [2.728, 9.498, 12.342], [0.594, 6.553, 10.328], [9.292, 3.011, 10.962], [3.814, 0.082, 8.29], [1.738, 9.137, 7.367], [0.252, 5.367, 9.339], [0.07, 1.959, 11.239], [4.114, 5.919, 10.453], [8.569, 8.814, 12.543], [8.199, 10.299, 12.058], [0.465, 4.179, 5.702], [3.65, 2.209, 5.425], [3.712, 5.992, 13.158], [7.263, 10.13, 23.774], [2.015, 3.118, 23.791], [7.183, 8.251, 19.71], [2.015, 10.123, 23.779], [4.458, 6.616, 23.84], [2.355, 8.402, 19.737], [5.888, 3.119, 22.3], [9.702, 3.122, 23.837], [7.262, 3.126, 23.767], [0.642, 10.124, 22.307], [9.704, 6.626, 23.831], [0.263, 7.241, 14.45], [8.392, 6.306, 19.41], [9.015, 1.023, 18.654], [0.894, 6.704, 20.202], [0.013, 5.808, 13.133], [6.927, 4.88, 19.662], [2.015, 6.626, 23.79], [4.459, 3.113, 23.835], [0.644, 3.125, 22.316], [2.042, 4.87, 19.681], [6.154, 3.069, 20.239], [10.028, 4.873, 22.022], [5.038, 10.131, 17.082], [2.051, 8.371, 21.828], [0.873, 10.089, 20.116], [3.816, 8.478, 16.486], [6.083, 1.094, 17.938], [7.299, 8.373, 21.822], [9.945, 6.844, 18.26], [10.026, 8.375, 22.016], [1.24, 8.335, 18.094], [2.054, 4.876, 21.834], [8.557, 8.374, 23.404], [3.307, 1.366, 23.413], [7.163, 1.446, 19.479], [8.933, 5.942, 16.745], [7.301, 4.881, 21.818], [2.434, 1.449, 19.784], [4.458, 10.116, 23.838], [3.326, 6.652, 19.09], [9.704, 10.124, 23.83], [8.554, 1.374, 23.402], [7.298, 1.374, 21.816], [8.54, 2.844, 15.43], [5.992, 6.668, 20.247], [10.027, 1.377, 22.018], [4.771, 1.367, 22.016], [0.812, 0.019, 16.087], [8.508, 6.044, 13.512], [4.776, 4.87, 22.025], [3.307, 8.366, 23.413], [6.273, 7.604, 13.13], [4.694, 6.77, 17.497], [8.554, 4.873, 23.405], [10.294, 10.002, 18.294], [5.889, 10.119, 22.305], [0.797, 3.157, 20.147], [6.5, 10.124, 20.191], [9.724, 8.537, 16.814], [2.051, 1.378, 21.828], [4.775, 8.367, 22.022], [3.434, 0.799, 16.564], [7.264, 6.625, 23.784], [6.048, 10.168, 15.413], [0.645, 6.624, 22.313], [5.894, 6.62, 22.31], [3.31, 4.867, 23.418], [7.717, 7.08, 11.974], [1.081, 4.376, 13.955], [5.945, 8.425, 18.07], [0.748, 5.15, 18.153], [5.788, 2.783, 12.804], [4.632, 7.624, 14.451], [8.766, 0.826, 13.182], [3.398, 10.157, 19.391], [3.46, 4.105, 14.823], [6.71, 1.657, 14.476], [10.064, 3.168, 17.813], [7.103, 4.54, 16.351], [7.949, 3.579, 18.431], [10.318, 2.41, 14.021], [3.983, 0.031, 12.231], [1.55, 2.554, 15.828], [8.263, 7.756, 15.212], [3.544, 5.958, 16.015], [9.078, 8.706, 19.213], [1.506, 8.438, 15.761], [3.218, 3.214, 19.374], [1.27, 1.295, 18.108], [6.151, 6.676, 15.831], [5.772, 5.151, 18.04]]}, "structure_after_r2SCAN": {"cell_angstrom": [10.5, 10.5, 29.0], "elements": "Si O O Si O O O O O O O O O O Si O O O O Si O Si O Si O O O Si O O Si O Si Si O O O O O Si O O Si Si Si Si Si O O O O O O Si Si O O O Si Si Si Si O O O O O O Si Si O O O O Hf O O Hf Hf O O Hf O O O O O Hf Hf O O Hf Hf O O Hf O O O O O Hf O O O Hf Hf Hf O O Hf O O O Hf O O O O O O O O Hf O Hf Hf Hf Hf O O O O O O O O Hf Hf Hf Hf O O O O Eu O O La Eu La Eu O La O O La O O Eu O O O O", "tags": "10011111001101001000000010101101100110010001010000011001001111001111100122122122222111111222112121112121222112121222112211221121211122121222111111111111111111111111", "positions_angstrom": [[5.514, 5.541, 9.79], [6.033, 1.217, 6.197], [3.886, 8.082, 8.512], [6.175, 2.769, 11.218], [1.449, 10.343, 11.444], [9.769, 6.91, 11.208], [0.107, 0.509, 9.13], [6.676, 6.537, 10.276], [4.447, 2.524, 7.923], [1.002, 2.716, 5.16], [5.433, 1.527, 10.425], [7.782, 2.43, 11.183], [8.086, 0.843, 7.882], [1.303, 7.791, 9.543], [3.244, 1.565, 8.453], [6.092, 9.52, 7.729], [5.495, 3.569, 15.284], [9.304, 9.105, 7.931], [6.905, 5.936, 5.925], [1.547, 9.244, 5.764], [5.449, 5.414, 8.176], [9.769, 4.477, 8.392], [0.288, 3.91, 7.292], [2.596, 6.413, 5.886], [6.584, 0.059, 12.261], [10.462, 9.365, 5.484], [8.487, 10.315, 10.387], [6.982, 0.121, 6.899], [1.603, 6.095, 11.502], [5.864, 4.081, 10.368], [2.14, 1.703, 5.774], [9.555, 4.174, 12.03], [3.21, 6.568, 11.658], [4.805, 9.402, 8.7], [7.857, 9.764, 5.83], [9.138, 3.366, 9.335], [3.14, 8.197, 11.53], [8.753, 5.523, 7.702], [1.642, 5.239, 5.288], [5.323, 0.151, 11.266], [5.622, 3.816, 6.024], [9.032, 7.354, 5.868], [8.516, 5.862, 6.138], [1.846, 1.416, 16.384], [4.952, 2.414, 6.372], [1.025, 1.011, 10.371], [9.152, 8.893, 6.296], [4.192, 6.049, 5.867], [2.104, 0.169, 5.222], [2.278, 7.878, 5.182], [9.487, 4.816, 5.277], [2.423, 1.71, 9.869], [2.519, 9.273, 13.784], [5.515, 5.344, 6.54], [2.284, 7.912, 8.264], [5.345, 9.433, 10.211], [2.138, 6.531, 7.442], [2.01, 1.713, 7.411], [9.096, 10.451, 8.867], [2.684, 9.599, 12.229], [0.548, 6.578, 10.296], [9.24, 3.069, 10.929], [3.814, 0.082, 8.29], [1.738, 9.137, 7.367], [0.257, 5.345, 9.349], [0.039, 2.04, 11.185], [4.049, 5.957, 10.42], [8.561, 8.851, 12.516], [8.206, 10.344, 12.042], [0.465, 4.179, 5.702], [3.65, 2.209, 5.425], [3.687, 6.146, 13.122], [7.218, 10.509, 23.516], [1.97, 3.498, 23.533], [7.146, 8.617, 19.5], [1.97, 10.502, 23.521], [4.414, 6.995, 23.582], [2.319, 8.794, 19.521], [5.842, 3.498, 22.042], [9.658, 3.502, 23.579], [7.218, 3.505, 23.509], [0.597, 10.503, 22.049], [9.659, 7.005, 23.573], [0.16, 7.418, 14.286], [8.323, 6.682, 19.224], [8.96, 1.363, 18.428], [0.818, 7.058, 19.978], [-0.093, 5.926, 13.072], [6.882, 5.23, 19.444], [1.97, 7.005, 23.532], [4.414, 3.493, 23.577], [0.6, 3.504, 22.058], [2.011, 5.26, 19.449], [6.086, 3.424, 19.994], [9.983, 5.253, 21.764], [4.938, 10.395, 16.996], [2.006, 8.75, 21.57], [0.845, 10.452, 19.899], [3.72, 8.778, 16.474], [6.118, 1.425, 17.58], [7.254, 8.752, 21.564], [9.892, 7.195, 18.112], [9.981, 8.754, 21.758], [1.147, 8.683, 17.952], [2.009, 5.255, 21.576], [8.512, 8.753, 23.146], [3.262, 1.745, 23.155], [7.105, 1.827, 19.186], [8.943, 6.239, 16.606], [7.256, 5.26, 21.56], [2.378, 1.849, 19.552], [4.413, 10.495, 23.58], [3.259, 7.0, 18.951], [9.659, 10.503, 23.572], [8.509, 1.753, 23.143], [7.253, 1.754, 21.558], [8.551, 3.042, 15.329], [5.936, 7.031, 20.002], [9.982, 1.756, 21.759], [4.726, 1.746, 21.758], [0.774, 0.292, 15.889], [8.391, 6.124, 13.469], [4.732, 5.249, 21.767], [3.262, 8.745, 23.155], [6.229, 7.768, 12.963], [4.667, 7.083, 17.381], [8.51, 5.253, 23.147], [10.229, 10.344, 18.1], [5.844, 10.499, 22.047], [0.78, 3.512, 19.915], [6.431, 10.509, 19.924], [9.659, 8.85, 16.642], [2.006, 1.758, 21.57], [4.73, 8.747, 21.764], [3.396, 1.099, 16.367], [7.219, 7.004, 23.526], [5.863, 10.232, 15.269], [0.6, 7.004, 22.055], [5.848, 6.999, 22.052], [3.265, 5.246, 23.16], [7.665, 7.14, 11.895], [0.995, 4.552, 13.888], [5.903, 8.747, 17.899], [0.723, 5.521, 17.948], [5.696, 2.763, 12.732], [4.6, 7.978, 14.341], [8.783, 0.868, 13.156], [3.359, 10.532, 19.121], [3.365, 4.37, 14.807], [6.631, 1.804, 14.509], [10.043, 3.53, 17.593], [7.081, 4.856, 16.118], [7.921, 3.902, 18.27], [10.29, 2.519, 13.935], [3.968, 0.096, 12.129], [1.492, 2.826, 15.691], [8.22, 8.035, 15.046], [3.471, 6.297, 15.944], [9.029, 9.069, 19.023], [1.432, 8.599, 15.636], [3.148, 3.591, 19.07], [1.211, 1.593, 17.915], [6.11, 7.0, 15.727], [5.721, 5.444, 17.853]]}, "run_times": ["melt and quench of 2 cells with the learned potential PET-MAD, 64 runs (164 atoms): 2,066 to 4,894 s each on 4 vCPUs (AMD EPYC, Intel Xeon).", "r²SCAN relaxation in VASP, 127 runs (164 atoms): 2,316 to 6,812 s each on 16 vCPUs (AMD EPYC, Intel Xeon).", "HSE06 single point in VASP, 4 runs (164 atoms): 1,960 to 2,099 s each on 16 vCPUs (AMD EPYC)."]}